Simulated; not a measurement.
{"formula": "Ba5SrAs4", "space_group": "Immm", "property": "plasma frequency and Fermi velocity", "method": {"name": "r²SCAN+rVV10", "program": "The DFT code and BoltzTraP2 26.3.1", "known_error": "In our tests on 28 metals, its plasma frequencies missed the measured ones by 13% in the median and were mostly too high, most of all in the magnets Fe and FeSn, at 1.7 and 2.6 times the measured."}, "notes": ["BoltzTraP2 interpolated the bands from 639 irreducible k-points. The sums over the Fermi surface are at 300 K, without spin–orbit coupling. The plasma frequency is Drude's, unscreened. All electrons are taken to have one mean free path λ, which isn't calculated. Correlations that make electrons heavier are left out."], "caution": "Some of these results are doubtful; see the notes after them.", "values": {"plasma_frequency_eV": 0.26, "rms_fermi_velocity_1e5_m_per_s": 2.44, "resistivity_times_mean_free_path_1e-16_ohm_m2": null, "lowest_plasma_frequency_eV": 0.18, "highest_plasma_frequency_eV": 0.34, "resistivity_times_mean_free_path_along_best_axis_1e-16_ohm_m2": null, "resistivity_times_mean_free_path_along_worst_axis_1e-16_ohm_m2": null}, "structure": {"cell": {"a": 4.786, "b": 8.962, "c": 19.07}, "sites": [["Ba", "2a", 0, 0, 0], ["Ba", "8l", 0, 0.2269, 0.3344], ["Sr", "2d", 0.5, 0, 0.5], ["As", "4h", 0, 0.2466, 0.5], ["As", "4j", 0.5, 0, 0.2893]], "relaxed_in": "r²SCAN+rVV10", "starting_structure": "a calculated one from the Alexandria database"}, "ground_state": {"method": "r²SCAN+rVV10", "program": "dft", "energy_above_hull_meV_per_atom": 106, "magnetic_order": "none"}, "notes_on_the_results": {"notes": ["The plasma frequency is 0.34 eV along b, 0.25 along a and 0.18 along c, with a root mean square of 0.26. On their own k-mesh, these sums have 0.018 states per eV and atom at the Fermi level.", "The resistivity times λ is 1100 × 10⁻¹⁶ Ω m² along b, 2100 along a and 4500 along c, with a harmonic mean of 1900. A product of over 999 isn't given as a value, since it is only rough, and the k-mesh's noise can make it far too low.", "A plasma frequency under 0.2 eV may be mostly the k-mesh's noise.", "In this method it has few carriers, whose number rests on a slight overlap of the bands, so these figures are only rough.", "The remaining notes are on the crystal's structure and ground state.", "The ground state's bands, in r²SCAN+rVV10, touch or overlap only slightly, and that functional can close a real gap."]}, "run_times": {"this_property": ["r²SCAN+rVV10 single point with band energies, 7 runs (10 atoms, 135 k-points): from 14 s (bands at 40 k-points) to 40 s (bands at 639 k-points) on 16 vCPUs (AMD EPYC), summing to 2.6 min.", "BoltzTraP2, band interpolation and Boltzmann transport, 4 runs (10 atoms, 3 bands): from 2 s (40 irreducible k-points) to 5 s (639 irreducible k-points) on 4 vCPUs (AMD EPYC), summing to 13 s.", "Together these used 42 vCPU-minutes."]}}